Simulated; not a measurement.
{"material": "amorphous Ge₃₂Sb₂₀Se₂₈S₂₀", "family": "selector and phase-change alloys", "design": {"base": "Ge", "second": "Sb", "second_percent": 20, "third": "Se", "third_percent": 28, "fourth": "S", "fourth_percent": 20}, "nominal_atomic_percent": {"Ge": 32.0, "S": 20.0, "Sb": 20.0, "Se": 28.0}, "method": "One cell of this glass, which learned potentials quenched from the melt and DFT then relaxed. One cell's values scatter about the glass's. The melts were cooled under a load, which was chosen to bring six trial glasses near their measured densities. So fast a quench leaves more disorder than a real glass has, and the composition may really crystallise or unmix. VASP then calculated the cells in r²SCAN+rVV10 at one k-point, without spin. A cell counts as relaxed if no force is over 0.15 eV/Å. A learned potential proposes how the ions follow a strain or a field, and directions in which it slides are pinned. That can leave one cell's modulus a fifth too high. The moduli are Voigt's averages, an upper bound. Neighbours are counted within 0.4 Å of the sum of their covalent radii but not across four-membered rings, and their means are over the atoms. The mean bond length averages each kind of bond's median. The formation energy is from the elements' crystals and molecules, whose runs had their own cutoff and k-meshes, with no correction. The electrons' responses are plain r²SCAN's. The spectrum is of independent electrons on a finer mesh, with the empty bands raised by HSE06's shift. Tauc's line is fitted where α is 100,000 to 400,000 per cm. The index is at 1550 nm, from that spectrum alone. The index leaves out the defects' absorption, below the Tauc gap or under 0.25 eV in r²SCAN. A nearly gapless cell's index can be a fifth from the others'.", "check_against_measurements": {"summary": "Against measurements on chalcogenide films and glasses, this method's mean error, and its root-mean-square error in a change, were: density 3% low and 4% (32 cases, and 1 with no value); Young's modulus 14% low and 20% (32 cases); index 7% high and 11% (18 cases); dielectric constant κ 4% high and 24% (8 cases, and 2 with no value); Tauc gap 22% low and 29% (27 cases). Over amorphous materials of all sorts, they were 1% high and 2% for 50 bond lengths, and 1% high and 13% for 53 coordination numbers. Between like materials the Tauc gap did no better than predicting no change. There were too few cases to judge dielectric constant κ. No formation energy or thermal conductivity was compared.", "properties": {"density": {"bar": "met", "least_change_taken_as_resolved": "10%"}, "Young's modulus": {"bar": "missed, with an error in a change of 20%, against a bar of 13% and 44% for predicting no change", "least_change_taken_as_resolved": "22%"}, "refractive index": {"bar": "missed, with an error in a change of 11%, against a bar of 3.5% and 22% for predicting no change", "least_change_taken_as_resolved": "13%"}, "mean bond length": {"bar": "missed, with an error in a change of 2.7% among films, against a bar of 2% and 22% for predicting no change", "least_change_taken_as_resolved": "4%"}, "mean coordination number": {"bar": "missed, with an error in a change of 13% (15% among films), against a bar of 10% and 69% for predicting no change", "least_change_taken_as_resolved": "17%"}}, "failed": {"Tauc gap, between like materials": "an error in a change of 29%, against a bar of 9% and 24% for predicting no change"}}, "atoms_in_the_cell": {"Ge": 32, "S": 20, "Sb": 20, "Se": 28}, "density_g_per_cm3": 4.624, "youngs_modulus_gpa": 25.925, "mean_coordination": 2.86, "mean_bond_length_angstrom": 2.506, "formation_energy_ev_per_atom": -0.132, "static_dielectric_constant": 19.914, "refractive_index": 3.363, "tauc_gap_ev": 1.02, "bulk_modulus_gpa": 19.44, "shear_modulus_gpa": 10.145, "electronic_dielectric_constant": 10.567, "hse06_gap_between_levels_at_gamma_ev": 1.268, "failures": [], "structure_from_the_learned_potential": {"cubic_cell_side_angstrom": 13.986, "positions_angstrom": {"Ge": [[9.256, 11.425, 2.336], [0.653, 6.119, 2.748], [6.275, 9.422, 0.611], [6.037, 3.783, 2.012], [0.255, 3.941, 5.42], [4.393, 11.507, 3.314], [11.199, 9.143, 7.044], [7.191, 0.991, 13.957], [3.754, 4.484, 2.836], [2.511, 12.116, 6.233], [1.445, 12.762, 12.627], [8.635, 4.358, 5.315], [13.189, 1.205, 11.346], [6.312, 10.141, 4.106], [6.949, 2.062, 10.749], [13.589, 6.338, 5.848], [10.923, 10.609, 10.574], [7.779, 2.8, 3.538], [9.643, 5.376, 7.494], [2.797, 5.413, 13.284], [3.128, 8.058, 1.387], [12.467, 3.918, 13.117], [0.033, 9.335, 11.349], [7.632, 0.766, 7.213], [10.307, 4.469, 2.024], [5.732, 3.492, 9.106], [5.949, 5.54, 10.598], [11.88, 11.186, 0.21], [2.145, 4.263, 8.544], [0.556, 1.321, 0.653], [7.597, 7.528, 5.941], [8.451, 10.354, 13.01]], "S": [[7.883, 6.773, 8.018], [4.621, 4.254, 12.157], [8.494, 0.641, 9.886], [6.949, 5.81, 4.695], [11.218, 13.229, 5.107], [6.755, 8.499, 2.649], [12.493, 4.326, 1.332], [10.514, 5.131, 4.136], [10.55, 8.496, 11.159], [2.419, 3.952, 1.149], [13.404, 13.618, 13.196], [2.5, 10.551, 7.863], [9.757, 1.639, 6.717], [6.482, 2.872, 7.106], [0.516, 2.868, 12.64], [9.412, 2.394, 2.022], [2.03, 13.734, 10.732], [1.727, 6.997, 6.468], [5.335, 1.862, 1.068], [4.405, 7.076, 13.873]], "Sb": [[1.785, 6.044, 10.5], [3.335, 1.683, 11.863], [12.747, 12.215, 3.535], [6.561, 10.581, 7.838], [2.795, 3.128, 4.982], [4.15, 7.111, 9.279], [3.591, 5.372, 6.58], [0.701, 8.184, 9.001], [6.885, 5.214, 13.779], [9.742, 8.695, 4.803], [7.002, 9.006, 10.217], [0.907, 0.169, 6.71], [0.562, 0.579, 3.86], [10.429, 1.996, 9.043], [4.234, 11.391, 9.369], [8.566, 11.356, 4.943], [12.376, 12.754, 7.231], [12.216, 7.998, 12.953], [4.686, 0.246, 3.778], [12.136, 6.843, 8.104]], "Se": [[10.254, 12.056, 12.406], [10.96, 13.106, 1.684], [7.285, 0.514, 4.144], [8.043, 3.078, 12.686], [0.027, 3.445, 7.821], [4.402, 9.182, 10.913], [3.529, 2.289, 9.155], [5.631, 0.322, 11.824], [1.707, 10.409, 12.725], [9.293, 6.05, 0.629], [7.227, 11.423, 11.057], [10.349, 9.55, 1.391], [9.306, 4.246, 9.58], [13.126, 11.327, 10.328], [13.253, 7.75, 3.997], [2.245, 10.916, 4.176], [12.55, 5.733, 11.602], [0.87, 7.703, 0.82], [11.129, 2.112, 12.459], [5.502, 8.848, 6.074], [12.762, 2.391, 4.404], [2.673, 13.927, 0.314], [7.345, 11.835, 0.901], [3.948, 10.399, 1.151], [3.312, 6.86, 3.454], [9.831, 10.606, 8.463], [4.742, 13.023, 6.166], [13.178, 10.424, 6.445]]}}, "structure_relaxed_by_dft": {"cubic_cell_side_angstrom": 13.982, "positions_angstrom": {"Ge": [[9.361, 11.505, 2.245], [0.524, 5.836, 2.766], [5.899, 9.279, 0.326], [5.889, 3.633, 2.004], [0.266, 3.942, 5.438], [4.559, 11.65, 2.993], [11.242, 9.179, 7.096], [7.92, 1.211, 0.201], [3.569, 4.117, 2.831], [2.596, 12.033, 6.086], [1.375, 12.717, 12.822], [8.638, 4.439, 5.302], [13.187, 0.998, 11.378], [6.374, 10.19, 3.846], [6.961, 2.033, 10.852], [13.729, 6.394, 5.928], [10.929, 10.543, 10.61], [7.658, 2.923, 3.596], [9.747, 5.427, 7.454], [2.763, 5.536, 13.33], [2.627, 8.321, 1.472], [12.365, 3.777, 13.042], [13.948, 9.226, 11.586], [7.401, 0.94, 7.155], [10.265, 4.442, 1.997], [5.799, 3.527, 9.23], [6.045, 5.592, 10.677], [11.962, 11.265, 0.115], [2.235, 4.171, 8.553], [0.707, 1.65, 0.888], [7.651, 7.635, 5.874], [8.361, 10.445, 13.108]], "S": [[8.004, 6.906, 7.956], [4.678, 4.348, 12.212], [8.569, 0.657, 10.072], [7.004, 5.947, 4.589], [11.193, 13.279, 5.096], [6.466, 8.485, 2.433], [12.387, 4.106, 1.28], [10.596, 5.003, 4.112], [10.479, 8.433, 11.11], [2.365, 3.474, 1.049], [13.335, 13.534, 13.253], [2.623, 10.442, 7.675], [9.598, 1.648, 6.719], [6.351, 3.13, 7.104], [0.43, 2.815, 12.603], [9.305, 2.337, 2.102], [2.024, 13.64, 10.888], [1.845, 7.026, 6.568], [5.743, 1.583, 1.071], [4.127, 7.529, 13.802]], "Sb": [[1.926, 5.953, 10.509], [3.365, 1.566, 11.955], [12.804, 12.199, 3.603], [6.584, 10.69, 7.817], [2.78, 2.999, 5.116], [4.234, 7.033, 9.242], [3.662, 5.325, 6.555], [0.79, 8.222, 9.228], [6.664, 5.252, 13.869], [9.865, 8.724, 4.793], [6.949, 9.048, 10.172], [0.965, 0.015, 6.761], [0.59, 0.578, 3.973], [10.36, 2.034, 9.031], [4.214, 11.403, 9.294], [8.64, 11.333, 4.817], [12.311, 12.805, 7.242], [12.042, 7.823, 13.056], [4.737, 0.272, 3.761], [12.271, 6.944, 8.23]], "Se": [[10.268, 12.095, 12.332], [11.125, 13.149, 1.679], [7.282, 0.649, 4.383], [8.075, 3.332, 12.695], [0.104, 3.35, 7.865], [4.276, 9.202, 10.824], [3.611, 2.249, 9.238], [5.617, 0.266, 11.719], [1.622, 10.337, 13.007], [9.166, 6.041, 0.756], [7.243, 11.452, 10.97], [10.376, 9.57, 1.381], [9.191, 4.287, 9.514], [13.173, 11.15, 10.313], [13.357, 7.678, 3.983], [2.41, 11.018, 3.923], [12.276, 5.642, 11.596], [0.596, 7.037, 0.572], [11.029, 1.98, 12.356], [5.584, 8.981, 5.962], [12.736, 2.375, 4.464], [2.628, 0.016, 0.425], [7.512, 12.079, 0.904], [4.237, 11.066, 0.736], [3.091, 6.431, 3.251], [9.857, 10.644, 8.475], [4.721, 13.126, 6.182], [13.177, 10.509, 6.427]]}}, "run_times": ["melt and quench on a learned NEP in LAMMPS, and an anneal on PET-MAD-S 1.6, 6 runs (100 atoms): 1,047 to 1,311 s each on 4 vCPUs (AMD EPYC).", "r²SCAN+rVV10 relaxation in VASP, 6 runs (100 atoms): 642 to 1,486 s each on 16 vCPUs (AMD EPYC, Intel Xeon).", "r²SCAN response to a field in VASP, 4 runs (100 atoms): 1,321 to 2,699 s each on 16 vCPUs (AMD EPYC, Intel Xeon).", "r²SCAN+rVV10 force constants in VASP, 4 runs (100 atoms): 485 to 1,225 s each on 16 vCPUs (AMD EPYC, Intel Xeon).", "r²SCAN+rVV10 elastic constants in VASP, 6 runs (100 atoms): 871 to 1,074 s each on 16 vCPUs (AMD EPYC).", "HSE06 levels in VASP, 4 runs (100 atoms): 182 to 209 s each on 16 vCPUs (AMD EPYC, Intel Xeon).", "r²SCAN optical spectrum in VASP, 4 runs (100 atoms): 527 to 717 s each on 16 vCPUs (AMD EPYC, Intel Xeon)."]}